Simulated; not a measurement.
{"formula": "AlSnSbO6", "space_group": "P-31c", "property": "point defect", "of": {"defect": "Si on Sb's site"}, "method": {"name": "r²SCAN supercell at one k-point, searched from several starting structures in PBEsol, relaxed in VASP, given its energies by single points in our DFT code, corrected for its size, and set against HSE06's band edges", "program": "VASP 6.6.1 for the supercells' structures, with our DFT code for their energies, our DFT code for the band edges and the permittivity, and pydefect 0.10.1 for the correction", "known_error": "Twenty-four acceptors' levels were 0.26 eV from measured ones on average, and mostly too deep, and localised holes were up to 0.8 eV too deep; formation energies were 0.5 eV off for Schottky and Frenkel pairs, nearly all in halides, and a like calculation of neutral oxygen vacancies was 0.8 eV off. All those tests but the oxygen vacancies' had VASP's energies for the supercells, and not our DFT code's. The cells weren't relaxed again in our DFT code, which would usually change the energies only slightly. A capture's relaxation and emission peak are more sensitive to that."}, "notes": ["Charges from +3 to −1 were calculated, in a supercell of 72 atoms whose images lie 10.0 Å apart. There, at one mean-value k-point, away from Γ, VASP relaxed 18 defect structures with PBEsol, and then, with r²SCAN, the best at each charge that the defect held. A relaxation stops, often at its first step in the second functional, once it is predicted to gain under 4 meV more in the first or 8 meV in the second, and that gain is counted. One that runs out of steps may have up to 50 meV left. The size correction (after Kumagai and Oba) uses a static permittivity of 10.7 to 12.3 by axis.", "O₂ is taken as no richer than at 1000 K and 1 bar, and all else is at 0 K.", "Each charge's spin was chosen at a k-point that splits degenerate levels, and in PBEsol unless another came close there, so a higher one may be the true one. Only the nearest neighbours are listed, so longer bonds may be left out. HSE06 often makes so wide a gap too narrow, by a few tenths of an eV or, in the widest, by over 2 eV, so levels may lie further from one edge or both than is given, and one just inside the true gap may be missed. The edges' error also passes into the formation energies of charged states, and of those with a shallow or localised carrier.", "The remaining notes are on the crystal's structure and ground state.", "The gap in r²SCAN is typically 20 to 30% too narrow, by our tests."], "caution": "Some of these results are doubtful; see the notes after them.", "values": {"host_band_gap_eV": 3.56, "stable_charges": [0, -1], "further_charges_may_be_stable": true, "transition_levels": [{"charges": "0/-1", "above_valence_band_eV": 1.68, "below_conduction_band_eV": 1.88, "kind": "hole localised at the defect"}], "formation_energy_with_fermi_level_at_valence_band_top_eV": {"0": 2.09, "-1": 3.77}, "formation_energy_with_fermi_level_in_mid_gap_eV": 1.98, "growth_for_these_energies": {"favours_the_defect": "most", "chemical_potentials_from_elements_at_0_K_eV": {"Si": -6.86, "Sb": -2.84}, "in_equilibrium_with": ["the phases into which the crystal would decompose, in its place", "O₂ gas at 1000 K and 1 bar", "solid AlSbO₄ from OQMD", "solid SiO₂ from the Materials Project", "solid Al₂SiO₅ from the Materials Project"]}, "unpaired_electrons": {"0": 1, "-1": 0}, "capture_of_a_carrier": {"charge_before": 0, "captures": "electron", "zero_phonon_line_eV": 1.89, "relaxation_energy_eV": 1.28, "mean_phonon_energy_meV": 67, "huang_rhys_factor": 19.1, "classical_barrier_to_nonradiative_capture_eV": 0.07, "emission_peak_if_radiative_eV": null, "emission_width_at_300_K_eV": null}}, "structure": {"cell": {"a": 4.997, "c": 8.867}, "sites": [["Al", "2c", "1/3", "2/3", 0.25], ["Sn", "2b", 0, 0, 0], ["Sb", "2d", "2/3", "1/3", 0.25], ["O", "12i", 0.0113, 0.3521, 0.1323]], "relaxed_in": "r²SCAN", "starting_structure": "a calculated one from the Alexandria database"}, "ground_state": {"method": "r²SCAN", "program": "our DFT code", "energy_above_hull_meV_per_atom": 42, "magnetic_order": "none"}, "notes_on_the_results": {"notes": ["Aligned by the mean electrostatic potential, HSE06's valence-band top lies 0.89 eV below r²SCAN's, and its conduction-band bottom 0.17 eV above r²SCAN's, whose gap is 2.49 eV with the supercell's settings. These values leave out spin–orbit coupling, which hardly changes the ground state's gap. Unless it is said below, a deep level stays put while those edges move, so its depth changes by that edge's shift.", "The formation energies and levels are from single points in our DFT code with r²SCAN, at the same k-point, on the structures that VASP relaxed: the perfect cell's and the defect's at charges of +3, +2, +1, 0 and −1, and also as the trapped hole distorts it. The elements' energies are our DFT code's too, as the chemical potentials are. The structures, the spins, the orbitals that decide which states count and the relaxation that follows a capture are VASP's. So are r²SCAN's own gap and band edges above, and the energy by which the perfect crystal traps a carrier, which therefore compares only roughly with the energies here.", "At the level (0/−1) the hole is localised on a pair of O that were 2.55 Å apart. Its energy is taken from the orbital that it empties, in the distorted cell with that orbital filled, since r²SCAN would spread it out, and moves with the valence-band top from r²SCAN to HSE06.", "At a charge of −1, it has 6 O at 1.81 Å, where Sb had 6 O at 1.98 Å. At a charge of +2, with three unpaired electrons and 75% of the atoms' spin on six O, it has 6 O at 1.79 Å, where Sb had 6 O at 1.98 Å. At a charge of 0 the defect has the localised hole. It is shared by two O, which close from 2.55 to 2.31 Å and hold 49% and 42% of its orbital.", "These energies put the crystal 42 meV per atom above its competing phases of other formulas, so it is taken as level with them, which narrows the chemical potentials' range or fixes them.", "At a charge of 0 the defect can capture an electron from the conduction-band bottom, which frees 1.89 eV. The atoms then move, by 2.4 amu^½ Å in mass-weighted distance, and give 1.28 eV to phonons, so the emission peaks at 0.61 eV. Of that relaxation, 0.37 eV is the correction for the cell's size, mostly for the ions' polarisation beyond it. The motion and its forces are only those within the cell. By the forces that set off that motion, the phonons' mean energy is 67 meV, and so the Huang–Rhys factor is 19. That makes the band 0.69 eV wide at half its height in the cold, and 0.74 eV at 300 K. The two states' parabolas cross 0.07 eV up, which is the classical barrier to capture without light. Any error in HSE06's gap passes into these energies. Stiff modes rule the phonons' mean energy, so the Huang–Rhys factor is a lower bound. By these energies so much of what the capture frees goes to phonons that it would hardly give light, so its peak and width are only for information. In our tests in GaN, this method's emission peaks were 0.15 to 0.9 eV too low.", "At a charge of +2, but for the move of the valence-band top to HSE06's, holes are bound hardly more deeply than in the perfect crystal, if at all, and may lie on the host. So that charge isn't counted. By this method a hole also traps itself in the perfect crystal, by 0.66 eV, so no more than the rest of its depth binds it to the defect. Whether a charge more positive than 0 is stable isn't known, since that turns on an energy that this method can't give.", "These numbers aren't settled, and are only for information. With the Fermi level at the valence-band top, the formation energy came out at 0.67 eV at a charge of +2 and 1.38 eV at +1. Counted from the valence-band top, the runs put the level (+2/0) at 0.71 eV."]}, "run_times": {"this_property": ["Our DFT code, r²SCAN single point (18 atoms, 75 k-points): 11 s on 4 vCPUs (Intel Xeon).", "Our DFT code, HSE06 single point with band energies (18 atoms, 75 k-points, bands at 1 k-point): 76 s on 16 vCPUs (Intel Xeon).", "Our DFT code, r²SCAN single point with band energies (18 atoms, 144 k-points, bands at 4 k-points): 13 s on 4 vCPUs (Intel Xeon).", "Our DFT code, r²SCAN DFPT Γ-point phonons, permittivity and Born charges with their ground state (18 atoms, 75 k-points, further k-points of its own for the field's response): 55 s on 16 vCPUs (Intel Xeon).", "pydefect, finite-size charge corrections, 28 runs: 2 to 3 s each on 4 vCPUs, summing to 65 s.", "Our DFT code, r²SCAN single point, 7 runs (72 atoms, 1 k-point): from 11 s to 35 s (spin-polarised, charged cell) on 4 vCPUs (Intel Xeon), summing to 2.5 min.", "Our DFT code, r²SCAN single point with band energies (18 atoms, 144 k-points, bands at 14 k-points): 26 s on 4 vCPUs (Intel Xeon).", "Its runs, timed or not, include those on the perfect crystal, and any on an element, but not those behind its hull of competing phases."]}}